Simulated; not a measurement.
{"formula": "MnNiIr6", "space_group": "P4/mmm", "property": "Mössbauer parameters", "of": {"nucleus": "193Ir"}, "method": {"name": "r²SCAN", "program": "dft", "known_error": "These runs use the DFT code's usual PAW data, as the ground state did."}, "notes": ["The hyperfine field rests on the calculated magnetic order, leaves out its orbital and dipolar parts, which can be as large, and isn't given as a value. It has hardly been tested at this nucleus, and may be several times off.", "Spin–orbit coupling is left out, which can move the gradients at and beside Ir. In our tests it moved some heavy elements' by next to nothing, and Bi's in Bi₂Se₃ by over half.", "The gradients are those of the magnetic state, whose order, uneven filling of the orbitals or slight distortion can give a site a gradient or an asymmetry that the structure's symmetry forbids.", "The remaining notes are on the crystal's structure and ground state.", "r²SCAN can give a metal moments that are too large, or that the real one lacks, and can choose the wrong order."], "structure": {"cell": {"a": 5.38, "c": 3.788}, "sites": [["Mn", "1a", 0, 0, 0], ["Ni", "1c", 0.5, 0.5, 0], ["Ir", "2f", 0, 0.5, 0], ["Ir", "4k", 0.2521, 0.2521, 0.5]], "relaxed_in": "r²SCAN", "starting_structure": "a calculated one from the Alexandria database"}, "values": {"sites": {"Ir1": {"isomer_shift_mm_per_s": 0.42, "quadrupole_splitting_mm_per_s": -1.3, "Vzz_1e21_V_per_m2": -8.24, "asymmetry": 0.37, "Vzz_axis": "along c", "contact_hyperfine_field_T": null}, "Ir2": {"isomer_shift_mm_per_s": 0.43, "quadrupole_splitting_mm_per_s": -1.24, "Vzz_1e21_V_per_m2": -8.02, "asymmetry": 0.17, "Vzz_axis": "at right angles to c", "contact_hyperfine_field_T": null}}, "mean_isomer_shift_mm_per_s": 0.42}, "ground_state": {"method": "r²SCAN", "program": "dft", "energy_above_hull_meV_per_atom": 62, "magnetic_order": "ferrimagnetic"}, "notes_on_the_results": {"notes": ["The parameters are for atoms at rest. Velocities are for the γ ray of 73 keV. The splitting has the sign of eQVzz, for the ground level's tabulated quadrupole moment Q of +751 mb (Stone, IAEA, INDC(NDS)-0833, 2021). A site's number counts its element's sites in the structure's order.", "At Ir1 the calculation gives a contact hyperfine field of size 29.8 T.", "At Ir2 the calculation gives a contact hyperfine field of size 33.0 T.", "By Löwdin's projections in the DFT code, Ir1's d orbitals hold 7.92 electrons, and dxy + dx²−y² − (dxz + dyz)/2 − dz² is +0.08, with z along the axis of Vzz; Ir2's d orbitals hold 7.92 electrons, and dxy + dx²−y² − (dxz + dyz)/2 − dz² is +0.07, with z along the axis of Vzz. These counts move charge from anions to cations, so they compare only between sites with like neighbours, and to about 0.03 electron. A positive imbalance makes Vzz more positive, but uneven p orbitals, which aren't counted, often outweigh it.", "The isomer shift is against Ir metal, from the density at the nucleus by a straight line that is fitted to the measured shifts of 7 sites. So few sites make the known error itself unsure, and five of them are complex ions, which we calculated in salts of our own choice."]}, "run_times": {"this_property": ["r²SCAN single point with electric field gradients, 3 runs (8 atoms, 3,564 k-points, spin-polarised): 37 s to 2.1 min each on 16 vCPUs (Intel Xeon), summing to 3.6 min.", "r²SCAN search for the lowest filling of the orbitals with electric field gradients (8 atoms, 3,564 k-points, spin-polarised): 2.7 min on 16 vCPUs (Intel Xeon).", "r²SCAN single point with electric field gradients on a coarser k-mesh as a check, 3 runs (8 atoms, 1,764 k-points, spin-polarised): 92 s to 5.0 min each on 4 vCPUs (Intel Xeon), summing to 11 min.", "r²SCAN search for the lowest filling of the orbitals with electric field gradients on a coarser k-mesh as a check (8 atoms, 1,764 k-points, spin-polarised): 2.3 min on 4 vCPUs (Intel Xeon).", "r²SCAN single point (8 atoms, 784 k-points, spin-polarised): 2.1 min on 4 vCPUs (Intel Xeon).", "Together these used 2.7 vCPU-hours."]}}